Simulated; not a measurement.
{"formula": "EuFeOSe", "space_group": "P4/nmm", "property": "plasma frequency and Fermi velocity", "method": {"name": "r²SCAN", "program": "The DFT code and BoltzTraP2 26.3.1", "known_error": "In our tests on 28 metals, its plasma frequencies missed the measured ones by 13% in the median and were mostly too high, most of all in the magnets Fe and FeSn, at 1.7 and 2.6 times the measured."}, "notes": ["BoltzTraP2 interpolated the bands from 16779 irreducible k-points. The sums over the Fermi surface are at 300 K, without spin–orbit coupling. The plasma frequency is Drude's, unscreened. All electrons are taken to have one mean free path λ, which isn't calculated. Correlations that make electrons heavier are left out.", "r²SCAN puts europium's filled 4f states too high, so the real crystal may be a semiconductor, with no Fermi surface.", "These are the figures of the magnetic order that is given, and can change much with that order.", "The remaining notes are on the crystal's structure and ground state.", "r²SCAN can make the volume of a compound of divalent Eu 5% too small. It also binds trivalent Eu too weakly, by about 0.6 eV for each Eu atom beyond its usual error, in our test against measurement.", "In square sheets of Fe in tetrahedra, r²SCAN gives moments that are too large, and often a gap. Real crystals with such sheets are mostly metals, with smaller moments or, as in FeSe and LiFeAs, no magnetic order.", "r²SCAN can give a metal moments that are too large, or that the real one lacks, and can choose the wrong order.", "r²SCAN puts the magnetic metals Cr, Fe and Co too low in energy beside many of their compounds, so this crystal's energy above the hull may be too high."], "caution": "The crystal's structure or ground state is in some doubt; see the notes after the results.", "values": {"plasma_frequency_eV": 1.17, "rms_fermi_velocity_1e5_m_per_s": 1.07, "resistivity_times_mean_free_path_1e-16_ohm_m2": 46.2, "lowest_plasma_frequency_eV": 0.55, "highest_plasma_frequency_eV": 1.38, "resistivity_times_mean_free_path_along_best_axis_1e-16_ohm_m2": 35.5, "resistivity_times_mean_free_path_along_worst_axis_1e-16_ohm_m2": 117, "spin_polarisation_of_current_percent": 100}, "structure": {"origin_choice": 2, "cell": {"a": 3.928, "c": 9.228}, "sites": [["Eu", "2c", 0.25, 0.25, 0.3746], ["Fe", "2a", 0.75, 0.25, 0], ["O", "2b", 0.75, 0.25, 0.5], ["Se", "2c", 0.25, 0.25, 0.8272]], "relaxed_in": "r²SCAN", "starting_structure": "a guess, made by putting other elements into another crystal's structure, and relaxing or resizing it with learned potentials"}, "ground_state": {"method": "r²SCAN", "program": "dft", "energy_above_hull_meV_per_atom": 51, "magnetic_order": "ferrimagnetic"}, "notes_on_the_results": {"notes": ["The plasma frequency is 1.38 eV in the ab plane and 0.55 along c, with a root mean square of 1.17.", "The resistivity times λ is 35.5 × 10⁻¹⁶ Ω m² in the ab plane and 117 along c, with a harmonic mean of 46.2.", "The mean plasma frequency is 1.17 eV for the majority spin and 0.00 eV for the minority spin, which add in squares. In these sums the two spins have 0.82 and 0.00 states per eV and atom. With one relaxation time, the current's spin polarisation is 100%, in favour of the majority spin.", "The remaining notes are on the crystal's structure and ground state.", "Its Eu has a moment of about 6 μB, which marks it as trivalent, or nearly so. The real trivalent ion has no moment in its ground state, since its orbital moment, which is left out here, cancels its spin. r²SCAN also puts its one empty majority-spin 4f level at or just above the Fermi level, which closes any real gap or makes it far too narrow.", "r²SCAN puts europium's filled 4f states too high, which often closes a gap, and then makes its magnetic order unreliable."]}, "run_times": {"this_property": ["r²SCAN single point with band energies, 48 runs (8 atoms, 600 k-points, spin-polarised): from 11 s (bands at 360 k-points) to 95 s (bands at 694 k-points) on 16 vCPUs, summing to 25 min.", "BoltzTraP2, band interpolation and Boltzmann transport, 5 runs (8 atoms, 8 bands): from 3 s (72 irreducible k-points) to 35 s (2,256 irreducible k-points) on 4 vCPUs (AMD EPYC), summing to 53 s.", "BoltzTraP2, band interpolation and Boltzmann transport, 2 runs (8 atoms, 8 bands): 3.4 min (6,250 irreducible k-points) and 21 min (16,779 irreducible k-points) on 32 vCPUs (AMD EPYC).", "Together these used 20 vCPU-hours."]}}